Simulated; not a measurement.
{"series": "Rh(111) | one sheet of graphene | another conductor", "what_changes": "that conductor, and with it the match of the lattices", "about": "These values are gathered from the members' own records, and the series may have further members that aren't given here. A pair of members is compared in the methods that have both. The methods disagree on it if two put it in opposite orders, each by more than any stated margin, and it's otherwise too close to tell if one is within that margin. Signs are counted likewise. A percentage is null where the mean size is within the margin. Agreement between methods doesn't show that they're right.", "quantities": [{"quantity": "the specific resistance at 300 K, in fΩ m²", "methods_and_checks": ["Landauer transmission at zero bias between perfect leads, by plane-wave DFT, with every method on one structure. The value is 1/G − (1/G₁ + 1/G₂)/2, where G₁ and G₂ are the ballistic conductances of the two leads alone. This method missed its lab check. On sharp joins of 27 pairs of elemental metals, the main method differed from the resistances measured in cold, mostly sputtered multilayers by a factor of 1.8 on average, with 16 too high, and several off by over threefold. A magnet counted by a quarter of the sum of its two spins' resistances. Without the 4 pairs that mix most in those samples the mean factor was 1.6. Where two pairs' measurements differ by over 75%, it ordered them rightly 83% of the time. Through a layer of h-BN it was many orders of magnitude under the one measurement, whose transferred sheet may not have been in clean contact. We found no usable measurement for a conducting liner, a residue or a compound's join."], "members": [{"member": "Rh(111)", "note": "13:16:13 cells of Rh:C:Rh, with their closest rows (zigzag in the sheet) 14° apart and strains of up to 0.8%. The graphene is buckled or distorted, with its atoms 0.3 Å from its crystal's sites on average, and up to 0.6 Å. Other forms, in r²SCAN: 1.41 (0.01 J/m² higher).", "r²SCAN": 1.55, "PBEsol": 1.44, "LAK": 1.66}, {"member": "Ru(0001)", "note": "13:16:13 cells of Ru:C:Rh, with their closest rows (zigzag in the sheet) 14° apart and strains of up to 0.8%. The graphene is buckled or distorted, with its atoms 0.4 Å from its crystal's sites on average, and up to 0.5 Å. Other forms, in r²SCAN: 2.05 (0.01 J/m² higher).", "r²SCAN": 2.13, "PBEsol": 1.97, "LAK": 2.31}], "agreement": {"margin": 0.02, "all methods": {"on_each_member's_sign": {"agree": 2, "disagree": 0}, "on_each_pair's_order": {"agree": 1, "disagree": 0}}, "PBEsol against r²SCAN": {"on_each_member's_sign": {"agree": 2, "disagree": 0}, "on_each_pair's_order": {"agree": 1, "disagree": 0}, "mean_difference": -0.135, "mean_absolute_difference_as_percent_of_the_mean_size": 7.3, "mean_absolute_difference_in_changes_between_members_as_percent_of_their_mean_size": 8.6}, "LAK against r²SCAN": {"on_each_member's_sign": {"agree": 2, "disagree": 0}, "on_each_pair's_order": {"agree": 1, "disagree": 0}, "mean_difference": 0.145, "mean_absolute_difference_as_percent_of_the_mean_size": 7.9, "mean_absolute_difference_in_changes_between_members_as_percent_of_their_mean_size": 12.1}}}, {"quantity": "the work of adhesion (the least, where several interfaces were parted), in J/m²", "methods_and_checks": ["Plane-wave DFT, at 0 K, with the other methods as single points. Works of adhesion missed our lab check, on 12 similar pairs, nearly all with Cu. Clean cells at 0 K differed from the measurements, most of which were made hot, by 99% of their size on average (10 too high)."], "members": [{"member": "Rh(111)", "note": "13:16:13 cells of Rh:C:Rh, with their closest rows (zigzag in the sheet) 14° apart and strains of up to 0.8%. The graphene is buckled or distorted, with its atoms 0.3 Å from its crystal's sites on average, and up to 0.6 Å.", "r²SCAN+rVV10": 1.41, "rev-vdW-DF2": 1.23, "vdW-DF-cx": 1.49}, {"member": "Ru(0001)", "note": "13:16:13 cells of Ru:C:Rh, with their closest rows (zigzag in the sheet) 14° apart and strains of up to 0.8%. The graphene is buckled or distorted, with its atoms 0.4 Å from its crystal's sites on average, and up to 0.5 Å.", "r²SCAN+rVV10": 1.35, "rev-vdW-DF2": 1.15, "vdW-DF-cx": 1.4}], "agreement": {"margin": 0.05, "all methods": {"on_each_member's_sign": {"agree": 2, "disagree": 0}, "on_each_pair's_order": {"agree": 1, "disagree": 0}}, "rev-vdW-DF2 against r²SCAN+rVV10": {"on_each_member's_sign": {"agree": 2, "disagree": 0}, "on_each_pair's_order": {"agree": 1, "disagree": 0}, "mean_difference": -0.19, "mean_absolute_difference_as_percent_of_the_mean_size": 13.8, "mean_absolute_difference_in_changes_between_members_as_percent_of_their_mean_size": 33.3}, "vdW-DF-cx against r²SCAN+rVV10": {"on_each_member's_sign": {"agree": 2, "disagree": 0}, "on_each_pair's_order": {"agree": 1, "disagree": 0}, "mean_difference": 0.065, "mean_absolute_difference_as_percent_of_the_mean_size": 4.7, "mean_absolute_difference_in_changes_between_members_as_percent_of_their_mean_size": 50.0}}}]}